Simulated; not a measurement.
{"formula": "Mn2InPaO6", "space_group": "R3", "property": "band gap", "method": {"name": "HSE06, without phonons or spin–orbit coupling, but for the values that name the coupling", "program": "dft", "known_error": "In our tests on eight chalcogenides of divalent manganese, HSE06 missed the measured gap by 0.3 eV on average, and was about 1 eV too narrow in the one oxide."}, "notes": ["The least direct gap is taken within one spin.", "Excitations within a partly filled d shell can absorb light far below this gap.", "That is with the moments along c, and is only an estimate, since a magnet's band edges may be other states in the two methods.", "Coordinates of k are in the reciprocal axes of the conventional cell.", "The remaining notes are on the crystal's structure and ground state.", "Few compounds of Pa have been made, so a missing competing phase is likelier than usual.", "r²SCAN+U can choose the wrong magnetic order, or give one to a crystal that really has none."], "values": {"band_gap_eV": 3.69, "gap_type": "between opposite spins", "valence_top_at": "zone-boundary point k = (0.5, 0, 0.5)", "conduction_bottom_at": "Γ", "least_direct_gap_eV": 3.87, "least_direct_gap_at": "Γ", "band_gap_with_spin_orbit_eV": 3.62, "sizes_of_the_largest_moments_within_atomic_spheres_μB": {"Mn": 4.17}}, "structure": {"cell": {"a": 5.536, "c": 14.766}, "sites": [["Mn", "3a", 0, 0, 0], ["Mn", "3a", 0, 0, 0.5004], ["In", "3a", 0, 0, 0.7153], ["Pa", "3a", 0, 0, 0.2148], ["O", "9b", -0.0044, 0.6971, 0.6158], ["O", "9b", 0.0367, 0.3609, 0.7831]], "relaxed_in": "r²SCAN+U (U = 1.7 eV on Mn)", "starting_structure": "a calculated one from the Alexandria database"}, "ground_state": {"method": "r²SCAN+U", "program": "dft", "energy_above_hull_meV_per_atom": 48, "band_gap_eV": 2.61, "band_gap_with_spin_orbit_eV": 2.54, "magnetic_order": "ferrimagnetic"}, "notes_on_the_results": {"notes": ["The valence top is in the spin of the positive moments, and the conduction bottom in the other.", "The gap with spin–orbit coupling is HSE06's, less the 0.07 eV that the coupling takes from the gap in r²SCAN+U on this structure.", "The remaining notes are on the crystal's structure and ground state.", "Its opposed Mn moments are equal, as in an antiferromagnet, and it counts as ferrimagnetic only because no symmetry relates their sites."]}, "run_times": {"this_property": ["HSE06 single point with band energies (10 atoms, 4×4×4 k-mesh, bands at 1 k-point, spin-polarised): 51 s on 16 vCPUs (Intel Xeon)."]}}